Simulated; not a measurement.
{"formula": "Na2FeH2F8", "space_group": "C2/m", "property": "electric field gradients and quadrupole couplings", "method": {"name": "r²SCAN+U (U = 2.5 eV on Fe)", "program": "dft", "known_error": "In our tests on 74 crystals, none a known magnet or with a U, 83 quadrupole couplings lay typically 10% from the measured ones, but small ones can be far off, and in four salts with nearly degenerate d orbitals Fe's Mössbauer splittings were mostly 1.6 to 3 times too large."}, "notes": ["The gradients are for atoms at rest. Vzz is the tensor's principal value of largest size. A coupling is the size of eQVzz/h, for the isotope's tabulated quadrupole moment Q (Stone, IAEA, INDC(NDS)-0833, 2021). A site's number counts its element's sites in the structure's order.", "The gradients are those of the magnetic state, whose order, uneven filling of the orbitals or slight distortion can give a site a gradient or an asymmetry that the structure's symmetry forbids. Where it makes a site's atoms differ, the largest is given. An NQR line leaves out the hyperfine field of that order, which would split it.", "Our tests had no ²H.", "The remaining notes are on the crystal's structure and ground state.", "In our tests on five chlorides and bromides, the gap in r²SCAN with a U was up to 1.5 eV too narrow. We have tested no fluoride, whose gap may be several eV too narrow.", "r²SCAN+U can choose the wrong magnetic order, or give one to a crystal that really has none."], "caution": "Some of these results are doubtful; see the notes after them.", "structure": {"cell": {"a": 7.413, "b": 7.777, "c": 5.422, "beta": 115.45}, "sites": [["Na", "4g", 0, 0.2604, 0], ["Fe", "2c", 0, 0, 0.5], ["H", "4i", 0.3414, 0, 0.2691], ["F", "4i", 0.1467, 0, 0.2708], ["F", "4i", 0.457, 0, 0.2273], ["F", "8j", 0.158, 0.1624, 0.7199]], "relaxed_in": "r²SCAN+U (U = 2.5 eV on Fe)", "starting_structure": "a calculated one, made by putting other elements into a structure from the Materials Project or the Crystallography Open Database and relaxing it with the learned potential PET-OMat"}, "values": {"sites": {"Na": {"Vzz_1e21_V_per_m2": 0.53, "asymmetry": 0.92, "Vzz_axis": "at 84° to its shortest bond (to F)", "isotope": "23Na", "quadrupole_coupling_size_MHz": 1.32, "highest_NQR_line_MHz": 0.748}, "Fe": {"Vzz_1e21_V_per_m2": -4.22, "asymmetry": 0.07}, "H": {"Vzz_1e21_V_per_m2": 2.67, "asymmetry": 0.01, "isotope": "2H", "quadrupole_coupling_size_MHz": 0.184, "highest_NQR_line_MHz": 0.139}, "F1": {"Vzz_1e21_V_per_m2": 9.25, "asymmetry": 0.01}, "F2": {"Vzz_1e21_V_per_m2": 19.2, "asymmetry": 0.1}, "F3": {"Vzz_1e21_V_per_m2": 16.2, "asymmetry": 0.16}}}, "ground_state": {"method": "r²SCAN+U", "program": "dft", "energy_above_hull_meV_per_atom": 0, "magnetic_order": "ferromagnetic", "kind_of_order_is_decided_in_this_method": false}, "notes_on_the_results": {"notes": ["Where the asymmetry is near 1, Vzz's sign and axis say little.", "The remaining notes are on the crystal's structure and ground state.", "The magnetic order is undecided, since the lowest states are too close to rank with confidence.", "The gap depends on the order: in r²SCAN+U and on the same k-points, another state, with opposed spins and no net moment, has a gap that is 0.09 eV wider.", "The electrons with a U may settle in several states, and this is the lowest that a search found in this cell."]}, "run_times": {"this_property": ["r²SCAN+U single point with electric field gradients (13 atoms, 288 k-points, spin-polarised): 33 s on 16 vCPUs (Intel Xeon)."]}}